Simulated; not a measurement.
{"formula": "Ni7UO2(BO4)2(BO3)2", "space_group": "Pnnm", "property": "magnetic ground state among collinear orders", "method": {"name": "r²SCAN+U (U = 2.4 eV on Ni and 1 eV on uranium)", "program": "dft", "known_error": "On oxides and halides with a U in our tests, it told rightly whether a magnet has a net moment or is an antiferromagnet in 158 of 184, missed measured ordered moments by 0.3 μB on average, and gave an order to 10 of 11 that really have none."}, "notes": ["The moments are spins alone, and a site's is that within a sphere whose radius is about 0.4 of its atom's shortest bond.", "A label such as Ni1 counts that element's sites, in the structure's order.", "The values with spin–orbit coupling rest on a further run, with no atom moved and the spins started along c. All the others leave it out.", "In our tests on oxides of divalent Mn or Ni, the gap in r²SCAN with a U was mostly too narrow, by up to 1.8 eV.", "With spin–orbit coupling a gap in r²SCAN+U is usually too narrow, so it needn't be nearer the real one than the gap without."], "caution": "Some of these results are doubtful; see the notes after them.", "structure": {"cell": {"a": 4.504, "b": 20.228, "c": 5.869}, "sites": [["Ni", "2a", 0, 0, 0], ["Ni", "4g", 0.4995, 0.2364, 0], ["Ni", "8h", 0.0035, 0.8706, 0.2514], ["U", "2c", 0, 0.5, 0], ["B", "4g", 0.0407, 0.3066, 0], ["B", "4g", 0.4312, 0.0879, 0], ["O", "4g", 0.2539, 0.914, 0], ["O", "4g", 0.2522, 0.6749, 0], ["O", "4g", 0.2794, 0.1522, 0], ["O", "4g", 0.29, 0.4308, 0], ["O", "8h", 0.2016, 0.2949, 0.1987], ["O", "8h", 0.2071, 0.5512, 0.2953]], "relaxed_in": "r²SCAN+U (U = 2.4 eV on Ni and 1 eV on uranium)", "starting_structure": "a measured one from the Crystallography Open Database"}, "values": {"magnetic_order": "antiferromagnetic", "kind_of_order_is_decided_in_this_method": true, "net_moment_μB_per_formula_unit": 0.0, "site_moments_μB": {"Ni1": [1.68, -1.68], "Ni2": [1.69, -1.69], "Ni3": [1.68, -1.68], "U": [0.15, -0.15], "O1": [0.1, -0.1], "O2": [0.04, -0.04], "O3": [0.12, -0.12], "O6": [0.06, -0.06]}, "with_spin_orbit": {"sizes_of_spin_moments_μB": {"Ni": 1.68}}, "without_it_on_the_same_k_points": {"sizes_of_spin_moments_μB": {"Ni": 1.68}}, "list_of_orders": [{"order": "the ground state's order (spins opposed in none of the Ni3–Ni3 pairs at 2.92 Å, none of the Ni1–Ni3 pairs at 3.01 Å and all of the Ni2–Ni3 pairs at 3.08 Å)", "energy_meV_per_magnetic_atom": -0.6}, {"order": "parallel spins", "energy_meV_per_magnetic_atom": 0}, {"order": "spins opposed in none of the Ni3–Ni3 pairs at 2.92 Å, 1/4 of the Ni1–Ni3 pairs at 3.01 Å and half of the Ni2–Ni3 pairs at 3.08 Å", "energy_meV_per_magnetic_atom": 0.3}, {"order": "spins opposed in all of the Ni3–Ni3 pairs at 2.92 Å, all of the Ni1–Ni3 pairs at 3.01 Å and half of the Ni2–Ni3 pairs at 3.08 Å", "energy_meV_per_magnetic_atom": 1.3}]}, "ground_state": {"method": "r²SCAN+U", "program": "dft", "energy_above_hull_meV_per_atom": 0}, "notes_on_the_results": {"notes": ["By their coarse meshes of k-points, the list's energies can be several meV off.", "With no atom moved, an order that alternates from cell to cell lies 0.6 meV per Ni lower than the order that the search found.", "Spins are parallel out to 3.01 Å, and opposed in all of the Ni2–Ni3 pairs at 3.08 Å and in none at 3.45 Å.", "This is the lowest state found from 79 collinear starts. The list's distances and energies, per Ni, are from rougher runs with fewer k-points, on the structure relaxed from parallel spins. With the full k-points, and relaxed only where that promised a gain, this state lies 0.6 meV per Ni below parallel spins. Relaxing this order promised next to no gain, so its structure is the one to which the parallel start relaxed. The list leaves out further states, from +0.3 up.", "The ground state's band edges weren't searched for again with spin–orbit coupling, so its gap with that may be too wide."]}}